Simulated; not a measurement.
{"formula": "Li2NiSn(PO4)2", "space_group": "P2_1/m", "property": "Mössbauer parameters", "of": {"nucleus": "119Sn"}, "method": {"name": "r²SCAN", "program": "dft", "known_error": "In our tests its isomer shifts missed 27 measured ones by 0.12 mm/s on average, and its splittings were typically a quarter off, and too large for tin(II)."}, "notes": ["The parameters are for atoms at rest. Velocities are for the γ ray of 23.87 keV. They are calculated without the U, on the structure and in the magnetic order that r²SCAN+U gave. The splitting has the sign of eQVzz, for the excited level's tabulated quadrupole moment Q of −132 mb (Stone, IAEA, INDC(NDS)-0833, 2021).", "The hyperfine field rests on the calculated magnetic order, leaves out its orbital and dipolar parts, and isn't given as a value. At Sb in Pd₂MnSb it was 15% too large (Phys. Rev. C 13, OSTI 7362589).", "The isomer shift is against CaSnO₃ or SnO₂, from the density at the nucleus by a straight line that is fitted to the measured shifts of 27 sites. How well it ranks similar crystals hasn't been tested.", "Spin–orbit coupling is left out, which can move the gradients at and beside Sn. In our tests it moved some heavy elements' by next to nothing, and Bi's in Bi₂Se₃ by over half.", "The gradients are those of the magnetic state, whose order, uneven filling of the orbitals or slight distortion can give a site a gradient or an asymmetry that the structure's symmetry forbids.", "The remaining notes are on the crystal's structure and ground state.", "In our tests on oxides of divalent Mn or Ni, the gap in r²SCAN with a U was mostly too narrow, by up to 1.8 eV.", "r²SCAN+U can choose the wrong magnetic order, or give one to a crystal that really has none."], "values": {"sites": {"Sn": {"isomer_shift_mm_per_s": 3.94, "quadrupole_splitting_mm_per_s": -0.36, "Vzz_1e21_V_per_m2": 3.95, "asymmetry": 0.77, "Vzz_axis": "at 54° to its shortest bond (to O)", "contact_hyperfine_field_T": null}}}, "structure": {"cell": {"a": 4.757, "b": 6.139, "c": 11.427, "beta": 91.71}, "sites": [["Li", "2a", 0, 0, 0], ["Li", "2d", 0.5, 0, 0.5], ["Ni", "2e", 0.0784, 0.25, 0.6988], ["Sn", "2e", 0.4679, 0.25, 0.229], ["P", "2e", 0.6741, 0.25, 0.8596], ["P", "2e", 0.908, 0.25, 0.4248], ["O", "2e", 0.2267, 0.25, 0.4081], ["O", "2e", 0.3567, 0.25, 0.8414], ["O", "2e", 0.769, 0.25, -0.0113], ["O", "2e", 0.8174, 0.25, 0.5528], ["O", "4f", 0.1817, 0.5512, 0.2005], ["O", "4f", 0.2413, 0.548, 0.6333]], "relaxed_in": "r²SCAN+U (U = 2.4 eV on Ni)", "starting_structure": "a calculated one from the Alexandria database"}, "ground_state": {"method": "r²SCAN+U", "program": "dft", "energy_above_hull_meV_per_atom": 86, "magnetic_order": "antiferromagnetic"}, "notes_on_the_results": {"notes": ["At Sn the calculation gives a contact hyperfine field of size 9.2 T.", "By Löwdin's projections, Sn's valence shell holds 1.81 s and 1.18 p electrons, of which the p orbital along the axis of Vzz holds 0.35 electrons, and the two across it 0.41 each on average. These counts move charge from anions to cations, so they compare only between sites with like neighbours, and to about 0.03 electron. In our tests an imbalance of under 0.2 electron followed the gradient poorly. In a few test crystals an s electron was worth about +3.6 mm/s of shift, and a p electron −0.4."]}, "run_times": {"this_property": ["r²SCAN single point, 2 runs (28 atoms, spin-polarised): 23 s (30 k-points) and 64 s (120 k-points) on 16 vCPUs.", "r²SCAN single point with electric field gradients (28 atoms, 120 k-points, spin-polarised): 85 s on 16 vCPUs (Intel Xeon).", "r²SCAN single point (28 atoms, 120 k-points, spin-polarised): 81 s on 16 vCPUs (Intel Xeon).", "Together these used 67 vCPU-minutes."]}}